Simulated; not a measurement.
{"material": "Fm-3m Ag(111) on Fd-3m LiGa(111)", "family": "joints between two conductors", "design": {"substrate": "LiGa", "film": "Ag", "fit": 1}, "method": "One abrupt interface between two stoichiometric slabs in vacuum, at 0 K, with the film strained to the substrate. Indices are on the axes of each space group's standard setting. Each crystal was relaxed beforehand in r²SCAN+rVV10 in VASP. The learned potential PET-MAD ranked its faces and endings, and with D3 chose the arrangement, and but for magnetic metals and some other magnets set the film's thinning and inner displacements and each slab's far face, which DFT holds as they are. r²SCAN+rVV10 in our DFT code (PAW, 480 eV, dipole correction) relaxed up to 6 Å on each side of the interface, and the same atoms of each slab alone, for up to three pairs of endings. The values are those of the pair with the highest work of separation less the cost of its two cuts, which is the potential's less what the bare slabs gain in DFT.", "check_against_measurements": {"summary": "The works were compared with published values for 30 pairs. The 6 pairs of solid elements, whose values rest on estimated surface energies, were 0.27 J/m² off (root mean square), but the 24 of a metal on a carbide, nitride or boride, mostly measured as liquid drops and then raised by 28% (the median by which the solid metals' calculated surface energies exceed their liquids' measured surface tensions), were 1.3 J/m² too high on average, and their differences hardly beat predicting none (1.15 against 1.26 J/m²). The work functions of 41 faces, nearly all of elements, were 0.31 eV off, and 0.11 eV too low on average. Works between other compounds, and the distance, are unchecked. About a fifth of the library was added after this comparison: most of its magnets, ordered alloys and semimetals, every crystal of over 24 atoms, and those with Pr, Nd or a noble gas.", "properties": {"work of separation": {"bar": "missed, with an error in a change of 1.18 J/m², against a bar of 0.45 and 1.44 for predicting no change", "least_change_taken_as_resolved": "1.45 J/m²"}, "contact potential": {"bar": "missed, with an error in a change of 0.41 eV, against a bar of 0.30 and 0.82 for predicting no change", "least_change_taken_as_resolved": "0.45 eV"}}}, "warnings": ["Nothing tests how far the two crystals would react in time, or whether this interface could be grown. Other faces, endings or oxygen contents can give very different values."], "substrate": {"formula": "LiGa", "space_group": "Fd-3m", "lattice_lengths_A": [6.139, 6.139, 6.139], "face": "(111)", "cells_in_the_ending": 1, "outer_planes_before_relaxing": "Li, Ga at 0.9 Å, Ga at 1.8 Å, Li at 2.7 Å", "on_the_relaxed_bare_face": "each element's outermost atom lies at a depth of 0.0 Å for Li and 1.1 Å for Ga", "bare_work_function_eV": 3.15}, "film": {"formula": "Ag", "space_group": "Fm-3m", "lattice_lengths_A": [4.083, 4.083, 4.083], "face": "(111)", "cells_in_the_ending": 1, "outer_planes_before_relaxing": "Ag, Ag at 2.4 Å", "note": "The lattice lengths are the unstrained crystal's, and the bare levels the strained film's.", "bare_work_function_eV": 4.45}, "fit": "9 cells of Ag(111) on 4 of LiGa(111), with [1-10] along [10-1], in 65.3 Å² and 109 atoms; the film is strained by +0.2% and +0.2% in the plane and +0.0% along its normal", "values": {"work_of_separation_J_per_m2": 1.33, "shortest_distance_across_A": 2.42, "contact_potential_eV": 1.31}, "standard_errors": {}, "definitions": {"work_of_separation_J_per_m2": "The energy to part the interface into two relaxed slabs, with the film still strained.", "shortest_distance_across_A": "The shortest distance between an atom of the substrate and one of the film.", "contact_potential_eV": "The film's work function less the substrate's, on the bare faces that join."}, "search": ["the learned potential PET-MAD, with D3's dispersion, relaxed 32 placings, and has a work of separation of 1.42 J/m² for this one", "LiGa ends, before relaxing and in one cell of its face, in Li, Ga at 0.9 Å, Ga at 1.8 Å, Li at 2.7 Å"], "other_endings": [], "bonding": "shortest distance across 2.42 Å (Ag–Li, the film's atom first); contacts within 1.17 times their covalent radii and 0.7 Å of both atoms' shortest: Ag–Li 18.4 per nm² at 2.42–2.85 Å, Ag–Ga 9.2 per nm² at 2.74–3.12 Å", "structure": {"cell_A": [[8.682, 0.0, 0.0], [-4.341, 7.519, 0.0], [0.0, 0.0, 38.4]], "symbols": "Li Ga Ga Li Li Ga Ga Li Li Ga Ga Li Li Ga Ga Li Li Ga Ga Li Li Ga Ga Li Li Ga Ga Li Li Ga Ga Li Li Ga Ga Li Li Ga Ga Li Li Ga Ga Li Li Ga Ga Li Li Ga Ga Li Li Ga Ga Li Li Ga Ga Li Li Ga Ga Li Ag Ag Ag Ag Ag Ag Ag Ag Ag Ag Ag Ag Ag Ag Ag Ag Ag Ag Ag Ag Ag Ag Ag Ag Ag Ag Ag Ag Ag Ag Ag Ag Ag Ag Ag Ag Ag Ag Ag Ag Ag Ag Ag Ag Ag", "substrate_atoms": 64, "positions_from_the_learned_potential_A": [[8.68, 0.0, 6.84], [2.17, 1.25, 7.88], [0.0, 2.5, 8.59], [4.34, 7.52, 9.57], [2.17, 1.25, 10.53], [-0.0, 2.5, 11.4], [0.0, 0.0, 12.29], [2.17, 1.25, 13.18], [-0.0, 2.51, 14.06], [0.0, 0.0, 14.95], [2.17, 1.25, 15.82], [0.01, 2.51, 16.71], [8.67, 0.0, 17.6], [2.17, 1.26, 18.5], [-0.02, 2.52, 19.37], [2.16, 3.59, 20.13], [6.51, 3.76, 6.84], [-0.0, 5.01, 7.88], [-2.17, 6.26, 8.59], [6.51, 3.76, 9.57], [-0.0, 5.01, 10.53], [-2.17, 6.26, 11.4], [-2.17, 3.76, 12.29], [-0.0, 5.01, 13.18], [-2.17, 6.27, 14.06], [-2.17, 3.76, 14.95], [0.01, 5.02, 15.86], [-2.17, 6.27, 16.72], [6.51, 3.76, 17.6], [0.02, 5.02, 18.62], [-2.17, 6.25, 19.38], [4.18, 0.1, 20.13], [4.34, 0.0, 6.84], [6.51, 1.25, 7.88], [4.34, 2.5, 8.59], [-0.0, 7.52, 9.57], [6.51, 1.25, 10.53], [4.34, 2.5, 11.4], [4.34, 0.0, 12.29], [6.51, 1.25, 13.18], [4.34, 2.51, 14.06], [4.34, 0.0, 14.95], [6.51, 1.24, 15.87], [4.34, 2.51, 16.74], [0.01, 7.51, 17.59], [6.51, 1.24, 18.62], [4.36, 2.53, 19.4], [-2.16, 3.76, 20.12], [2.17, 3.76, 6.84], [4.34, 5.01, 7.88], [2.17, 6.26, 8.59], [2.17, 3.76, 9.57], [4.34, 5.01, 10.53], [2.17, 6.26, 11.4], [2.17, 3.76, 12.29], [4.34, 5.01, 13.18], [2.17, 6.27, 14.06], [2.17, 3.76, 14.95], [4.33, 5.02, 15.86], [2.17, 6.27, 16.83], [2.17, 3.78, 17.59], [4.32, 5.03, 18.62], [2.17, 6.27, 19.64], [0.15, 0.1, 20.14], [3.56, 3.76, 31.56], [2.12, 4.59, 29.21], [2.12, 2.92, 26.86], [3.58, 3.74, 24.51], [2.11, 4.66, 22.31], [6.46, 3.76, 31.56], [5.01, 4.59, 29.21], [5.01, 2.92, 26.86], [6.45, 3.76, 24.47], [4.98, 4.61, 22.08], [0.67, 3.76, 31.56], [-0.78, 4.59, 29.21], [-0.78, 2.92, 26.86], [0.66, 3.74, 24.51], [-0.75, 4.62, 22.12], [5.01, 1.25, 31.56], [3.56, 2.08, 29.21], [3.56, 0.42, 26.86], [5.0, 1.28, 24.51], [3.6, 2.11, 22.02], [7.91, 1.25, 31.56], [6.46, 2.08, 29.21], [6.46, 0.42, 26.86], [7.91, 1.27, 24.5], [6.45, 2.06, 22.1], [2.12, 1.25, 31.56], [0.67, 2.08, 29.21], [0.67, 0.42, 26.86], [2.11, 1.25, 24.39], [0.63, 2.12, 22.01], [2.12, 6.26, 31.56], [0.67, 7.1, 29.21], [0.67, 5.43, 26.86], [2.12, 6.27, 24.63], [0.72, 7.07, 22.32], [5.01, 6.26, 31.56], [3.56, 7.1, 29.21], [3.56, 5.43, 26.86], [5.03, 6.26, 24.5], [3.5, 7.07, 22.29], [-0.78, 6.26, 31.56], [-2.22, 7.1, 29.21], [-2.22, 5.43, 26.86], [-0.8, 6.26, 24.52], [-2.22, 7.06, 22.01]], "relaxed_positions_A": [[8.68, 0.0, 6.84], [2.17, 1.25, 7.88], [0.0, 2.5, 8.59], [4.34, 7.52, 9.57], [2.17, 1.25, 10.53], [-0.0, 2.5, 11.4], [0.0, 0.0, 12.29], [2.17, 1.25, 13.18], [0.0, 2.51, 14.06], [0.0, 0.0, 14.95], [2.2, 1.24, 15.85], [0.01, 2.5, 16.73], [8.67, 0.0, 17.62], [2.14, 1.27, 18.58], [-0.03, 2.52, 19.41], [2.16, 3.59, 20.15], [6.51, 3.76, 6.84], [-0.0, 5.01, 7.88], [-2.17, 6.26, 8.59], [6.51, 3.76, 9.57], [-0.0, 5.01, 10.53], [-2.17, 6.26, 11.4], [-2.17, 3.76, 12.29], [0.0, 5.01, 13.18], [-2.17, 6.27, 14.06], [-2.17, 3.76, 14.95], [0.04, 5.0, 15.88], [-2.16, 6.26, 16.74], [6.51, 3.76, 17.61], [-0.01, 5.04, 18.66], [-2.18, 6.24, 19.42], [4.17, 0.1, 20.14], [4.34, 0.0, 6.84], [6.51, 1.25, 7.88], [4.34, 2.5, 8.59], [-0.0, 7.52, 9.57], [6.51, 1.25, 10.53], [4.34, 2.5, 11.4], [4.34, 0.0, 12.29], [6.51, 1.25, 13.18], [4.34, 2.51, 14.06], [4.34, 0.0, 14.95], [6.54, 1.22, 15.88], [4.36, 2.5, 16.74], [0.0, 7.51, 17.62], [6.48, 1.25, 18.66], [4.37, 2.53, 19.43], [-2.17, 3.77, 20.12], [2.17, 3.76, 6.84], [4.34, 5.01, 7.88], [2.17, 6.26, 8.59], [2.17, 3.76, 9.57], [4.34, 5.01, 10.53], [2.17, 6.26, 11.4], [2.17, 3.76, 12.29], [4.34, 5.01, 13.18], [2.17, 6.27, 14.06], [2.17, 3.76, 14.95], [4.36, 5.0, 15.87], [2.18, 6.26, 16.87], [2.17, 3.77, 17.62], [4.29, 5.05, 18.66], [2.17, 6.27, 19.69], [0.14, 0.09, 20.15], [3.52, 3.79, 31.56], [2.07, 4.62, 29.2], [2.07, 2.95, 26.85], [3.56, 3.76, 24.53], [2.12, 4.65, 22.33], [6.41, 3.79, 31.56], [4.96, 4.62, 29.2], [4.96, 2.95, 26.85], [6.44, 3.77, 24.48], [4.99, 4.61, 22.11], [0.62, 3.79, 31.56], [-0.82, 4.62, 29.2], [-0.82, 2.95, 26.85], [0.64, 3.75, 24.53], [-0.74, 4.6, 22.13], [4.96, 1.28, 31.56], [3.52, 2.11, 29.2], [3.52, 0.44, 26.85], [4.99, 1.28, 24.52], [3.6, 2.11, 22.04], [7.86, 1.28, 31.56], [6.41, 2.11, 29.2], [6.41, 0.44, 26.85], [7.89, 1.28, 24.52], [6.47, 2.05, 22.11], [2.07, 1.28, 31.56], [0.62, 2.11, 29.2], [0.62, 0.44, 26.85], [2.11, 1.26, 24.41], [0.65, 2.11, 22.03], [2.07, 6.29, 31.56], [0.62, 7.12, 29.2], [0.62, 5.46, 26.85], [2.1, 6.28, 24.64], [0.72, 7.07, 22.33], [4.96, 6.29, 31.56], [3.52, 7.12, 29.2], [3.52, 5.46, 26.85], [5.01, 6.27, 24.53], [3.51, 7.07, 22.31], [-0.82, 6.29, 31.56], [-2.27, 7.12, 29.2], [-2.27, 5.46, 26.85], [-0.81, 6.27, 24.53], [-2.22, 7.06, 22.04]], "largest_force_eV_per_A": 0.013}, "run_times": ["structure search with the learned potential PET-MAD and D3 (109 atoms): 136 s on 16 vCPUs (AMD EPYC).", "r²SCAN+rVV10 relaxation of a slab in our DFT code, 3 runs (45 to 109 atoms): 26 to 306 s each on 16 vCPUs (AMD EPYC, Intel Xeon).", "r²SCAN+rVV10 single point of a slab in our DFT code, 3 runs (45 to 109 atoms): 35 to 336 s each on 16 vCPUs (Intel Xeon)."]}